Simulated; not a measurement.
{"formula": "LaVO4", "space_group": "P2_1/c", "property": "lattice thermal conductivity", "of": {"temperature_K": 600}, "method": {"name": "the phonons' Boltzmann equation with three-phonon, four-phonon and isotope scattering, and wave-like tunnelling between branches, on forces from r²SCAN", "program": "The DFT code, phono3py 4.13 and FourPhonon 1.3, with our own scripts for the force constants", "known_error": "In our test of r²SCAN near 300 K on 7 crystals with such strongly damped phonons, it was typically a factor of 1.4 from the measured value, and mostly too low."}, "notes": ["The conductivity is a mean over directions, for the perfect lattice as it is at 0 K, whether or not that survives to this temperature.", "The force constants were fitted to the forces in 70 randomly displaced supercells, with Born charges found by perturbation theory with r²SCAN.", "The strongest bonds set the cubic forces' share, which says little of a loosely held atom.", "The carriers' medians are weighted by the heat that each mode carries, and that of the free path needn't be the product of the other two. These medians follow whichever modes still carry the heat, so more scattering can raise them.", "Branches are counted from the lowest at each wavevector.", "The phonons' mesh has 245 wavevectors, and a listed mode's share of the heat is that of all its equivalent wavevectors together. The modes nearest Γ also stand for the longer waves that the mesh misses, so their shares, and those of the lowest frequencies, depend on the mesh. The four-phonon rates are sampled at random, so the lifetime and share of a mode that is scattered mostly that way can be far off.", "Tunnelling between branches is in the conductivity, and is left out of the shares of the heat and of the medians.", "The grains' walls are taken to scatter every phonon. The values by axis within one grain have the bulk crystal's tunnelling.", "Wavevectors q are in the reciprocal axes of the conventional cell.", "The remaining notes are on the crystal's structure and ground state.", "A real form can lie above another if it is made at high pressure or temperature. DFT can also misrank two forms, as r²SCAN puts rutile above anatase, and hcp Co above bcc.", "In our tests on thirteen oxides of pentavalent V, the gap in r²SCAN was from 13% narrower than the measured one to 30% wider, and more often wider."], "caution": "Some of these results are doubtful; see the notes after them.", "structure": {"cell": {"a": 6.724, "b": 7.29, "c": 8.4, "beta": 125.73}, "sites": [["La", "4e", 0.1756, 0.1564, 0.2781], ["V", "4e", 0.3138, 0.6649, 0.1988], ["O", "4e", 0.1116, 0.6562, 0.6141], ["O", "4e", 0.1814, 0.0016, 0.7541], ["O", "4e", 0.3424, 0.6054, 0.0181], ["O", "4e", 0.391, 0.2202, 0.1183]], "relaxed_in": "r²SCAN", "starting_structure": "a measured one from the Crystallography Open Database"}, "values": {"conductivity_W_per_m_K": 1.5, "conductivity_by_axis_W_per_m_K": {"a": 1.6, "b": 1.4, "c": 1.5}, "principal_conductivities_W_per_m_K": [1.3, 1.4, 1.7], "isotopically_pure_conductivity_W_per_m_K": 1.5, "conductivity_in_100_nm_grains_W_per_m_K": 1.4, "conductivity_by_axis_within_one_100_nm_grain_W_per_m_K": {"a": 1.6, "b": 1.3, "c": 1.4}, "frequency_below_which_heat_is_carried_in_100_nm_grains_cm-1": {"50%": 60, "90%": 402}, "percent_of_heat_by_the_lowest_three_branches_in_100_nm_grains": 58, "lattice_thermal_diffusivity_mm2_per_s": 0.54, "isochoric_heat_capacity_MJ_per_m3_K": 2.72, "heat_carriers": {"median_free_path_nm": 4.5, "median_speed_km_per_s": 2.2, "median_lifetime_ps": 1.7, "percent_of_heat_capacity_that_carries_half_the_heat": 1.1}, "frequency_below_which_heat_is_carried_cm-1": {"50%": 58, "90%": 394}, "percent_of_heat_by_frequency_cm-1": {"0 to 100": 70, "100 to 200": 11, "200 to 300": 4, "300 to 400": 6, "400 to 500": 3, "500 to 600": 0, "600 to 700": 0, "700 to 800": 1, "800 to 900": 4, "over 900": 1}, "percent_of_heat_by_branch": {"1": 25, "2": 22, "3": 15, "4": 2, "5": 2, "6": 2, "7 to 72": 33}, "modes_that_carry_the_most_heat": [{"branch": 3, "at": "q = (0, 1/7, 0)", "equivalent_wavevectors": 2, "frequency_cm-1": 39, "speed_km_per_s": 5.6, "lifetime_ps": 4.5, "percent_of_heat": 2.4}, {"branch": 3, "at": "q = (1/7, 0, 0)", "equivalent_wavevectors": 2, "frequency_cm-1": 49, "speed_km_per_s": 5.4, "lifetime_ps": 3.4, "percent_of_heat": 2.3}, {"branch": 2, "at": "q = (0, 1/7, 0)", "equivalent_wavevectors": 2, "frequency_cm-1": 20, "speed_km_per_s": 3.0, "lifetime_ps": 14, "percent_of_heat": 2.1}, {"branch": 1, "at": "q = (0, 1/7, 0)", "equivalent_wavevectors": 2, "frequency_cm-1": 14, "speed_km_per_s": 2.2, "lifetime_ps": 27, "percent_of_heat": 2.1}, {"branch": 1, "at": "q = (1/7, 1/7, −1/5)", "equivalent_wavevectors": 4, "frequency_cm-1": 29, "speed_km_per_s": 2.9, "lifetime_ps": 5.9, "percent_of_heat": 1.9}, {"branch": 3, "at": "q = (1/7, 1/7, 0)", "equivalent_wavevectors": 4, "frequency_cm-1": 55, "speed_km_per_s": 4.6, "lifetime_ps": 2.3, "percent_of_heat": 1.9}, {"branch": 1, "at": "q = (1/7, 0, −1/5)", "equivalent_wavevectors": 2, "frequency_cm-1": 26, "speed_km_per_s": 2.9, "lifetime_ps": 9.4, "percent_of_heat": 1.8}, {"branch": 1, "at": "q = (0, 0, 1/5)", "equivalent_wavevectors": 2, "frequency_cm-1": 23, "speed_km_per_s": 2.2, "lifetime_ps": 15, "percent_of_heat": 1.7}], "heat_capacity_weighted_anharmonic_linewidth_percent_of_frequency": 6.2, "cubic_forces_at_classical_thermal_displacements_percent_of_harmonic": 21, "four_phonon_percent_of_heat_carrying_phonons_scattering": 17, "tunnelling_percent_of_conductivity": 41}, "ground_state": {"method": "r²SCAN", "program": "dft", "energy_above_hull_meV_per_atom": 10, "magnetic_order": "none"}, "notes_on_the_results": {"notes": ["The direction of the lowest principal value lies 13° from the normal to a and b.", "The conductivity would be 14% higher without four-phonon scattering, and unchanged in the relaxation-time approximation.", "Our own correction for the longest sound waves, which phono3py's mesh samples poorly, gives 8% of the conductivity.", "Tunnelling isn't calculated again for the mean values without four-phonon scattering, with one isotope of each element and in grains, but is held at 0.60 W/(m K).", "By the fitted force constants, the lowest optical mode at Γ is 68 cm⁻¹, with 70% of its kinetic energy on La and 24% on O; and the lowest mode of the waves that double the cell, at q = (0, 0, 1/2), is 47 cm⁻¹, moving the atoms mostly along a, with 63% of its kinetic energy on La, 23% on O and 15% on V.", "At 600 K its phonons are strongly damped. Heat then also shifts their frequencies, which is left out, and can change the value by a third or more.", "A separate calculation of its harmonic spectrum, by frozen waves, found no imaginary mode at its own wavevectors.", "The remaining notes are on the crystal's structure and ground state.", "The crystal lies 10 meV per atom above another structure of this formula, one from the Materials Project in space group I4_1/amd."]}, "run_times": {"this_property": ["Drawing of randomly displaced supercells: 3 s on 4 vCPUs (AMD EPYC).", "r²SCAN single point, 74 runs: from 7 s (96 atoms, 2 k-points) to 43 s (120 atoms, 2×2×2 k-mesh) on 16 vCPUs (AMD EPYC), summing to 22 min.", "r²SCAN DFPT permittivity and Born charges with their ground state (24 atoms, 36 k-points, further k-points of its own for the field's response): 12 s on 16 vCPUs (AMD EPYC).", "phono3py and FourPhonon, phonon Boltzmann transport with three-phonon scattering and randomly sampled four-phonon processes, after a fit of force constants to given forces (24 atoms, 245 three-phonon q-points): 6.1 min on 16 vCPUs (Intel Xeon).", "Together these used 7.5 vCPU-hours."]}}